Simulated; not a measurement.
{"formula": "SnGeTe2", "space_group": "R3m", "property": "point defect", "of": {"defect": "As on Ge's site"}, "method": {"name": "DD-RSH-CAM supercell at one k-point, with the atoms held where r²SCAN+rVV10 left them after a search in PBEsol, and corrected for its size", "program": "VASP 6.6.1, with our DFT code for the band gap and the permittivities, our DFT code for the step to the valence-band top, and pydefect 0.10.1 for the correction", "known_error": "Seventeen donors' levels were 0.19 eV from measured ones on average, but the six deeper than 0.1 eV were 0.4 off and the worst 1.7. Any check of this hybrid's levels against measurement, here or in the notes, used r²SCAN's step from the supercell's highest filled level to the valence-band top. None was repeated with the hybrid's own step, which is used here. That step is calculated in our DFT code, and is taken to be the same in VASP. At its one k-point the perfect supercell has relaxed to a structure that differs by 0.06 Å (root mean square) from the crystal's own cell. The band edges are that cell's, and the supercell's may differ, so the levels' places in the gap are less sure."}, "notes": ["Charges from +1 to −1 were calculated, in a supercell of 48 atoms whose images lie 12.0 Å apart. There, at one mean-value k-point, away from Γ, VASP relaxed nine defect structures with PBEsol, and then, with r²SCAN+rVV10, the best at each charge that the defect held. A relaxation stops, often at its first step in the second functional, once it is predicted to gain under 4 meV more in the first or 8 meV in the second, and that gain is counted. One that runs out of steps may have up to 50 meV left. The size correction (after Kumagai and Oba) uses a static permittivity of 23 to 30 by axis.", "Only the nearest neighbours are listed, so longer bonds may be left out.", "The remaining notes are on the crystal's structure and ground state.", "With spin–orbit coupling a gap in r²SCAN+rVV10 is usually too narrow, so it needn't be nearer the real one than the gap without."], "caution": "The crystal's structure or ground state is in some doubt; see the notes after the results.", "structure": {"cell": {"a": 4.184, "c": 24.708}, "sites": [["Sn", "3a", 0, 0, 0], ["Ge", "3a", 0, 0, 0.1752], ["Te", "3a", 0, 0, 0.5974], ["Te", "3a", 0, 0, 0.7841]], "relaxed_in": "r²SCAN+rVV10", "starting_structure": "a calculated one from the Alexandria database"}, "values": {"host_band_gap_eV": 0.19, "stable_charges": [1, -1], "further_charges_may_be_stable": true, "transition_levels": [{"charges": "+1/-1", "above_valence_band_eV": 0.11, "below_conduction_band_eV": 0.08}]}, "ground_state": {"method": "r²SCAN+rVV10", "program": "our DFT code", "energy_above_hull_meV_per_atom": 63, "magnetic_order": "none"}, "notes_on_the_results": {"notes": ["VASP then ran DD-RSH-CAM on three of the defect's structures and on the perfect cell, with the atoms held. Those are the states that were stable in r²SCAN or might become so, and the hybrid hasn't tested any other charge. The valence-band top is the perfect cell's highest level, moved by DD-RSH-CAM's own step from its k-point to the true top, and the gap of 0.2 eV is DD-RSH-CAM's by our DFT code. Spin–orbit coupling is left out, and may narrow that gap by up to a few tenths of an eV. The step from the perfect cell's highest filled level to the valence-band top is 0.31 eV, by two DD-RSH-CAM runs in our DFT code on r²SCAN+rVV10's structures: the perfect supercell at its one k-point, and the crystal's own cell on a k-mesh. Having only one k-point shifts that level, usually downwards through the exact exchange, and counting the step from it cancels that error. DD-RSH-CAM's share of exact exchange falls from 100% at short range to 5% at long range, which is the inverse of the crystal's electronic permittivity, and is half way between at 0.4 Å.", "As the Fermi level rises through the gap, the defect's charge goes from +1 to −1. (+1/−1) lies 0.11 eV above the valence-band top and 0.08 eV below the conduction-band bottom. It takes more than one electron at once, but there the charge 0 lies 0.03 eV higher, so near that a negative U isn't shown.", "At a charge of +1, it has 6 Te at 2.69 to 3.44 Å, where Ge had 6 Te at 2.81 to 3.26 Å. At a charge of −1, it has 6 Te at 2.69 to 3.27 Å, where Ge had 6 Te at 2.81 to 3.26 Å, and lies 0.3 Å off the site.", "The level (+1/−1) lies so near the valence-band top that the charge +1 may not be stable. The level (+1/−1) lies so near the conduction-band bottom that the charge −1 may not be stable.", "The remaining notes are on the crystal's structure and ground state.", "Another structure of this formula, one from Alexandria in space group R-3m, lies 27 meV per atom below the crystal.", "In r²SCAN+rVV10, a gap as narrow as this crystal's is often half the real one, or less."]}, "run_times": {"this_property": ["Our DFT code, r²SCAN DFPT permittivity and Born charges with their ground state (4 atoms, 242 k-points, 1,024-point k-mesh for the density and further k-points of its own for the field's response): 1.8 min on 4 vCPUs (AMD EPYC).", "Our DFT code, RPA@r²SCAN dielectric matrix at one q-point with its ground state (4 atoms, 4 k-points, 1,121 empty bands, 150 eV screening cutoff): 8 s on 16 vCPUs (AMD EPYC).", "Our DFT code, DD-RSH-CAM single point (4 atoms, 196 k-points): 41 s on 16 vCPUs (AMD EPYC).", "Our DFT code, DD-RSH-CAM's screened stand-in single point with band energies (4 atoms, 196 k-points, bands at 7 k-points): 1.9 min on 16 vCPUs (AMD EPYC).", "Our DFT code, r²SCAN single point, 2 runs (4 atoms): 3 s (100 k-points) and 6 s (392 k-points) on 4 vCPUs (AMD EPYC).", "Our DFT code, r²SCAN single point with band energies, 6 runs (4 atoms): from 4 s (242 k-points, bands at 9 k-points) to 9 s (242 k-points, bands at 151 k-points) on 4 vCPUs (AMD EPYC), summing to 40 s.", "Our DFT code, HSE06 single point with band energies (4 atoms, 196 k-points, bands at 7 k-points): 1.7 min on 16 vCPUs (AMD EPYC).", "Our DFT code, r²SCAN DFPT Γ-point phonons, permittivity and Born charges with their ground state (4 atoms, 242 k-points, 1,024-point k-mesh for the density and further k-points of its own for the field's response): 35 s on 16 vCPUs (AMD EPYC).", "pydefect, finite-size charge corrections, 10 runs: 2 to 3 s each on 4 vCPUs, summing to 23 s.", "Our DFT code, DD-RSH-CAM single point of the perfect supercell for the step to the valence-band top (48 atoms, 1 k-point): 20 s on 16 vCPUs (Intel Xeon).", "Our DFT code, DD-RSH-CAM single point with band edges for the step to the valence-band top (4 atoms, 147 k-points): 14 s on 16 vCPUs (Intel Xeon).", "Its runs, timed or not, include those on the perfect crystal, and the semilocal search for the defect's structures."]}}